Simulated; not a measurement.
{"formula": "KH3F4", "space_group": "R-3c", "property": "elastic stiffness", "method": {"name": "r²SCAN, from the stresses under strains of about 1% with the atoms relaxed, at 0 K", "program": "dft", "known_error": "In our tests of r²SCAN on semiconductors and insulators without moments, the bulk modulus was typically 6% from the measured one (167 crystals), and the shear modulus 4%, mostly too high (57)."}, "notes": ["The constants are the independent ones, in Voigt's notation, with x along a and y in the plane of a and b.", "The first three moduli are a polycrystal's, as Hill's means of Reuss's and Voigt's bounds, and they give the sound speeds and the Debye temperature. The hydrostatic bulk modulus is a single crystal's, in the limit of zero pressure. The minimum conductivity is Cahill's estimate of what vibrations alone would carry in the same solid fully disordered, at high temperature, and isn't the crystal's.", "An elastically stable crystal can still have unstable vibrations.", "The remaining notes are on the crystal's structure and ground state.", "The gap of a halide in r²SCAN is typically 25 to 35% too narrow, by our tests."], "values": {"bulk_modulus_GPa": 21.9, "shear_modulus_GPa": 9.9, "young_modulus_GPa": 25.9, "poisson_ratio": 0.3, "elastically_stable": true, "elastic_constants_GPa": {"C11": 51.5, "C12": 24.0, "C13": 12.5, "C33": 21.3, "C44": 7.1, "C14": 0.5}, "density_g_per_cm3": 2.13, "hydrostatic_bulk_modulus_GPa": 19.0, "bulk_modulus_bounds_GPa": [19.0, 24.7], "shear_modulus_bounds_GPa": [9.2, 10.6], "universal_anisotropy_index": 1.1, "bulk_over_shear_modulus": 2.2, "young_moduli_along_x_y_z_GPa": [37.8, 37.8, 17.2], "linear_compressibilities_along_x_y_z_per_TPa": [6.79, 6.79, 39.0], "longitudinal_sound_speed_km_per_s": 4.05, "transverse_sound_speed_km_per_s": 2.16, "mean_sound_speed_km_per_s": 2.41, "debye_temperature_K": 318, "minimum_lattice_thermal_conductivity_W_per_m_K": 0.91}, "structure": {"cell": {"a": 7.437, "c": 11.509}, "sites": [["K", "6b", 0, 0, 0], ["H", "18e", 0.1909, 0, 0.25], ["F", "6a", 0, 0, 0.25], ["F", "18e", 0.3226, 0, 0.25]], "relaxed_in": "r²SCAN", "starting_structure": "a measured one from the Crystallography Open Database"}, "ground_state": {"method": "r²SCAN", "program": "dft", "energy_above_hull_meV_per_atom": 0, "magnetic_order": "none"}, "run_times": {"this_property": ["r²SCAN relaxation in a fixed cell for the elastic constants, 5 runs (16 atoms, 108 k-points): from 6 s (2 steps) to 9 s (4 steps) on 16 vCPUs (AMD EPYC), summing to 41 s."]}}